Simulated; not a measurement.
{"formula": "La4Sb2PTe", "space_group": "P2/m", "property": "optical response and colour of a metal", "method": {"name": "r²SCAN+rVV10", "program": "dft", "known_error": "In our tests on 21 metals, its reflectance near 633 nm missed the measured one by 4 percentage points in the median, but by 19 to 28 in copper, TiN and AuAl₂, and in an earlier test by 38 in VN."}, "notes": ["The spectrum is that of independent particles, without local fields or spin–orbit coupling. The free electrons' damping isn't calculated, but taken as 0.1 eV. The transitions between bands are smeared by 0.1 eV, and their lifetimes, which would smooth peaks and dips, are left out.", "A reflectance is a flat surface's at normal incidence, and the colour is that of its mirror reflection in daylight. They and ε are means over polarisations. The film is free-standing and has that mean ε, and the sunlight is AM1.5G. The sphere is far smaller than the wavelength, and a value for a range is a mean over photon energy.", "r²SCAN+rVV10 misplaces the f levels of La, so the transitions from or to them are unreliable.", "The lowest plasmon is taken as the first energy at which ε₁ rises through zero with an ε₂ under 2, or under 5 if that zero is sharp. The strongest peak of energy loss can lie far higher."], "values": {"unscreened_plasma_energy_of_free_electrons_eV": 3.09, "least_unscreened_plasma_energy_over_polarisations_eV": 3.01, "polarisation_of_plasmon_and_onset": "none, as they are those of the mean ε", "lowest_plasmon_eV": 0.89, "interband_onset_eV": null, "width_of_clear_window_above_plasmon_eV": 0.19, "reflectance_percent": {"450 nm": 35, "550 nm": 34, "633 nm": 32, "650 nm": 33}, "permittivity_at_633_nm": {"ε1": 8.7, "ε2": 7.3}, "interband_ε2": {"0.5 eV": 2.6, "0.75 eV": 0.69, "1 eV": 0.75, "1.25 eV": 2.2, "1.5 eV": 5.3, "2 eV": 7.1, "3 eV": 9.7, "5 eV": 8.1}, "colour_CIELAB": {"L*": 65, "a*": -2, "b*": -2, "C*": 3}, "sunlight_absorbed_by_an_opaque_piece_percent": 65, "daylight_through_a_10_nm_film_percent": 44, "width_of_hyperbolic_range_eV": 0.0, "absorption_of_a_small_sphere_in_water_um2_per_um3": {"400 to 700 nm": 11, "700 to 1350 nm": 3.9}, "mean_interband_ε2_from_800_to_2500_nm": 2.0}, "structure": {"cell": {"a": 7.804, "b": 4.511, "c": 7.857, "beta": 109.35}, "sites": [["La", "2m", 0.2621, 0, 0.7664], ["La", "2n", 0.2535, 0.5, 0.2372], ["Sb", "1a", 0, 0, 0], ["Sb", "1f", 0, 0.5, 0.5], ["P", "1e", 0.5, 0.5, 0], ["Te", "1g", 0.5, 0, 0.5]], "relaxed_in": "r²SCAN+rVV10", "starting_structure": "a calculated one from the Alexandria database"}, "ground_state": {"method": "r²SCAN+rVV10", "program": "dft", "energy_above_hull_meV_per_atom": 44, "magnetic_order": "none"}, "notes_on_the_results": {"notes": ["The free electrons' plasma energy is 3.09 eV (3.2 at 46° from a, 3.1 along b and 3.0 at 27° from c). With the transitions between bands, the lowest plasmon lies at 0.89 eV, where the mean ε₁ rises through zero and ε₂, with the free electrons' part, is 1.9.", "Up to 8 eV, the mean ε₂ of the transitions between bands has local peaks of 10 at 3.6 eV and 9.0 at 5.4 eV. It is already over 1 at 0.3 eV, the lowest energy that is looked at, so no onset is given. But it falls under 1 higher up. Counting only energies below 5 eV, it stays there longest from 0.66 eV, and that stretch ends at 1.08 eV. It stays under 1 from the plasmon up to 1.08 eV, which is a clear window of 0.19 eV.", "At 633 nm, depending on the polarisation, the reflectance runs from 31 to 34%, a contrast of 3 points.", "Between 0.5 and 5 eV, a small sphere of it in water absorbs with its most prominent peak at 0.80 eV, where its cross-section for each volume is 34 μm² per μm³ and ε is −3.2 + 2.3i for the polarisation that absorbs most. By 5 eV that cross-section has risen further, to 44. The sphere's plasmon needs ε₁ near −3.5 and a small ε₂.", "From 5.54 eV to 5.76 eV, ε₁ is negative for one polarisation and positive for another. But to count as hyperbolic it has to be larger in size than ε₂ in both, and no such range is 0.05 eV wide. Within that stretch it comes nearest at 5.67 eV, where ε is −0.61 + 9.0i nearly perpendicular to the ab plane and 0.58 + 9.0i along b."]}, "run_times": {"this_property": ["r²SCAN+rVV10 single point with independent-particle optics (8 atoms, 240 k-points, 120-point k-mesh for the optics, 167 bands, k·p interpolation between the k-points): 52 s on 16 vCPUs (AMD EPYC)."]}}